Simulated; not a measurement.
{"formula": "Bi2Te2S", "space_group": "R-3m", "property": "point defect", "of": {"defect": "Te vacancy"}, "method": {"name": "r²SCAN+rVV10 supercell at one k-point, searched from several starting structures in PBEsol, corrected for its size, and set against HSE06's band edges", "program": "VASP 6.6.1, with our DFT code for the band edges and the permittivity, and pydefect 0.10.1 for the correction", "known_error": "Seven anion vacancies' levels were 0.6 eV from measured ones on average; formation energies were 0.5 eV off for Schottky and Frenkel pairs, nearly all in halides, and a like calculation of neutral oxygen vacancies was 0.8 eV off."}, "notes": ["Charges from +2 to 0 were calculated, in a supercell of 50 atoms whose images lie 11.3 Å apart. There, at one mean-value k-point, away from Γ, VASP relaxed seven defect structures with PBEsol, and then, with r²SCAN+rVV10, the best at each charge that the defect held. A relaxation stops, often at its first step in the second functional, once it is predicted to gain under 4 meV more in the first or 8 meV in the second, and that gain is counted. One that runs out of steps may have up to 50 meV left. The size correction (after Kumagai and Oba) uses a static permittivity of 16 to 84 by axis.", "The remaining notes are on the crystal's structure and ground state.", "The ground state's two gaps alone don't show whether spin–orbit coupling has inverted the bands.", "Without spin–orbit coupling, the gap in r²SCAN+rVV10 of a compound of Pb, Bi or Po can be far wider than the real one, as it is in PbTe and Bi₂Te₃.", "With spin–orbit coupling a gap in r²SCAN+rVV10 is usually too narrow, unless the bands are inverted, so it needn't be nearer the real one than the gap without."], "caution": "Some of these results are doubtful; see the notes after them.", "values": {"host_band_gap_eV": 0.78, "stable_charges": [2, 0], "further_charges_may_be_stable": true, "transition_levels": [{"charges": "+2/0", "above_valence_band_eV": 0.58, "below_conduction_band_eV": 0.2}], "formation_energy_with_fermi_level_at_valence_band_top_eV": {"+2": 0.15, "+1": 0.9, "0": 1.31}, "formation_energy_with_fermi_level_in_mid_gap_eV": 0.93, "growth_for_these_energies": {"favours_the_defect": "most", "chemical_potentials_from_elements_at_0_K_eV": {"Te": -0.47}, "in_equilibrium_with": ["elemental Bi", "solid Bi₂S₃ from the Materials Project"]}, "opposite_growth": {"chemical_potentials_from_elements_at_0_K_eV": {"Te": 0.0}, "in_equilibrium_with": ["elemental Te"], "adds_to_formation_energy_eV": 0.47}, "capture_of_a_carrier": {"charge_before": 0, "captures": "hole", "zero_phonon_line_eV": 0.42, "relaxation_energy_eV": 0.39, "mean_phonon_energy_meV": 7, "huang_rhys_factor": 58.3, "classical_barrier_to_nonradiative_capture_eV": 0.0, "emission_peak_if_radiative_eV": null, "emission_width_at_300_K_eV": null}}, "structure": {"cell": {"a": 4.256, "c": 30.538}, "sites": [["Bi", "6c", 0, 0, 0.3901], ["Te", "6c", 0, 0, 0.2185], ["S", "3a", 0, 0, 0]], "relaxed_in": "r²SCAN+rVV10", "starting_structure": "a measured one from the Crystallography Open Database"}, "ground_state": {"method": "r²SCAN+rVV10", "program": "our DFT code", "energy_above_hull_meV_per_atom": 0, "magnetic_order": "none"}, "notes_on_the_results": {"notes": ["Aligned by the mean electrostatic potential, HSE06's valence-band top lies 0.16 eV below r²SCAN+rVV10's, and its conduction-band bottom 0.05 eV above r²SCAN+rVV10's, whose gap is 0.57 eV with the supercell's settings. These values leave out spin–orbit coupling, which narrows the ground state's gap by 0.41 eV. Unless it is said below, a deep level stays put while those edges move, so its depth changes by that edge's shift.", "The level (+2/0) takes more than one electron at once (negative U), and there the charge +1 lies 0.17 eV higher.", "At a charge of +2, its 3 nearest Bi (at first 3.03 Å away) move about 0.2 Å outwards. At a charge of 0, its 3 nearest Bi (at first 3.03 Å away) move by up to 0.1 Å outwards and 0.3 Å inwards.", "At a charge of 0 the defect can capture a hole from the valence-band top, which frees 0.42 eV. The atoms then move, by 8.9 amu^½ Å in mass-weighted distance, and give 0.39 eV to phonons, so the emission peaks at 0.02 eV. Of that relaxation, 0.07 eV is the correction for the cell's size, mostly for the ions' polarisation beyond it. The motion and its forces are only those within the cell. By the forces that set off that motion, the phonons' mean energy is 7 meV, and so the Huang–Rhys factor is 58. That makes the band 0.12 eV wide at half its height in the cold, and 0.34 eV at 300 K. The two states' parabolas cross 0.00 eV up, which is the classical barrier to capture without light. Any error in HSE06's gap passes into these energies. This capture is at the level (+1/0), 0.42 eV above the valence-band top and 0.37 eV below the conduction-band bottom. That isn't among the levels above, since the state at a charge of +1 misses being stable by 0.17 eV where it comes nearest. In that state, with one unpaired electron and 43% of the atoms' spin on three Bi, its 3 nearest Bi (at first 3.03 Å away) move about 0.05 Å outwards. Stiff modes rule the phonons' mean energy, so the Huang–Rhys factor is a lower bound. By these energies so much of what the capture frees goes to phonons that it would hardly give light, so its peak and width are only for information. In our tests in GaN, this method's emission peaks were 0.15 to 0.9 eV too low.", "No run was made at a negative charge, since the search stops where PBEsol shows no level of the defect's own for more electrons, so such a state isn't ruled out. Not every starting structure settled in the search for a distortion that traps an electron at a charge of +2, so a lower state at a charge of +1 may have been missed.", "The remaining notes are on the crystal's structure and ground state.", "Learned potentials relaxed some other structures of this formula and put them higher, and DFT didn't calculate them, so one may still be lower."]}, "run_times": {"this_property": ["Our DFT code, r²SCAN single point, 2 runs (5 atoms): 3 s (64 k-points) and 5 s (338 k-points) on 4 vCPUs (AMD EPYC).", "Our DFT code, r²SCAN single point with band energies, 3 runs (5 atoms): from 3 s (169 k-points, bands at 3 k-points) to 6 s (169 k-points, bands at 88 k-points) on 4 vCPUs, summing to 14 s.", "Our DFT code, HSE06 single point with band energies (5 atoms, 100 k-points, bands at 3 k-points): 28 s on 16 vCPUs (AMD EPYC).", "Our DFT code, r²SCAN DFPT Γ-point phonons, permittivity and Born charges with their ground state (5 atoms, 338 k-points, further k-points of its own for the field's response): 2.3 min on 4 vCPUs (Intel Xeon 6975P-C).", "pydefect, finite-size charge corrections, 8 runs: 2 to 3 s each on 4 vCPUs (Intel Xeon), summing to 17 s.", "Its runs, timed or not, include those on the perfect crystal, and any on an element, but not those behind its hull of competing phases."]}}